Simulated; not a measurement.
{"formula": "Cu2HgSiTe3Se", "space_group": "Cm", "property": "lattice thermal conductivity", "of": {"temperature_K": 300}, "method": {"name": "the phonons' Boltzmann equation with three-phonon, four-phonon and isotope scattering, and wave-like tunnelling between branches, on forces from r²SCAN+rVV10", "program": "The DFT code, phono3py 4.13 and FourPhonon 1.3, with our own scripts for the force constants", "known_error": "In our test of r²SCAN near 300 K on 44 crystals that are bonded in three dimensions, it lay typically 13% above single crystals' measured values and 50% above polycrystals', and one in ten was off by a factor of 2."}, "notes": ["Te and Se are ordered here on sites with like surroundings, over which a real sample may mix them at random. The conductivity is the ordered model's. Scattering by disorder is left out, so the disordered alloy's may be several times lower, above all where it mixes unlike masses.", "The conductivity is a mean over directions, for the perfect lattice as it is at 0 K, whether or not that survives to this temperature.", "The force constants were fitted to the forces in 178 randomly displaced supercells, without the long-range forces of Born charges, for which the crystal's gap in r²SCAN+rVV10 is too narrow.", "The strongest bonds set the cubic forces' share, which says little of a loosely held atom.", "The carriers' medians are weighted by the heat that each mode carries, and that of the free path needn't be the product of the other two. These medians follow whichever modes still carry the heat, so more scattering can raise them.", "Branches are counted from the lowest at each wavevector.", "The phonons' mesh has 1,458 wavevectors, and a listed mode's share of the heat is that of all its equivalent wavevectors together. The modes nearest Γ also stand for the longer waves that the mesh misses, so their shares, and those of the lowest frequencies, depend on the mesh. The four-phonon rates are sampled at random, so the lifetime and share of a mode that is scattered mostly that way can be far off.", "Tunnelling between branches is in the conductivity, and is left out of the shares of the heat and of the medians.", "The grains' walls are taken to scatter every phonon. The values by axis within one grain have the bulk crystal's tunnelling.", "An element's sites are numbered in the order in which the structure lists them.", "Wavevectors q are in the reciprocal axes of the conventional cell.", "The values leave out spin–orbit coupling.", "The remaining notes are on the crystal's structure and ground state.", "r²SCAN+rVV10 puts Cu's and Ag's filled d levels too high, so such a compound's gap is typically 0.6 to 1.1 eV too narrow, and can close.", "With spin–orbit coupling a gap in r²SCAN+rVV10 is usually too narrow, so it needn't be nearer the real one than the gap without."], "values": {"conductivity_W_per_m_K": 1.7, "conductivity_by_axis_W_per_m_K": {"a": 1.9, "b": 1.8, "c": 1.6}, "principal_conductivities_W_per_m_K": [1.5, 1.8, 1.9], "isotopically_pure_conductivity_W_per_m_K": 1.7, "conductivity_in_100_nm_grains_W_per_m_K": 1.0, "conductivity_by_axis_within_one_100_nm_grain_W_per_m_K": {"a": 1.2, "b": 1.1, "c": 0.97}, "frequency_below_which_heat_is_carried_in_100_nm_grains_cm-1": {"50%": 43, "90%": 95}, "percent_of_heat_by_the_lowest_three_branches_in_100_nm_grains": 44, "lattice_thermal_diffusivity_mm2_per_s": 1.2, "isochoric_heat_capacity_MJ_per_m3_K": 1.5, "heat_carriers": {"median_free_path_nm": 57, "median_speed_km_per_s": 1.7, "median_lifetime_ps": 29, "percent_of_heat_capacity_that_carries_half_the_heat": 0.38}, "frequency_below_which_heat_is_carried_cm-1": {"50%": 22, "90%": 77}, "percent_of_heat_by_frequency_cm-1": {"0 to 10": 16, "10 to 20": 29, "20 to 30": 16, "30 to 40": 5, "40 to 50": 10, "50 to 60": 6, "60 to 70": 4, "70 to 80": 4, "80 to 90": 2, "90 to 100": 3, "over 100": 4}, "percent_of_heat_by_branch": {"1": 27, "2": 28, "3": 11, "4": 8, "5": 7, "6": 2, "7 to 24": 17}, "modes_that_carry_the_most_heat": [{"branch": 2, "at": "q = (1/9, 0, 0)", "equivalent_wavevectors": 2, "frequency_cm-1": 9, "speed_km_per_s": 1.7, "lifetime_ps": 480, "percent_of_heat": 4.6}, {"branch": 2, "at": "q = (0, 1/9, 0)", "equivalent_wavevectors": 2, "frequency_cm-1": 10, "speed_km_per_s": 2.2, "lifetime_ps": 310, "percent_of_heat": 3.6}, {"branch": 1, "at": "q = (1/9, 1/9, −1/9)", "equivalent_wavevectors": 4, "frequency_cm-1": 11, "speed_km_per_s": 2.0, "lifetime_ps": 170, "percent_of_heat": 3.4}, {"branch": 1, "at": "q = (1/9, 1/9, 0)", "equivalent_wavevectors": 4, "frequency_cm-1": 12, "speed_km_per_s": 2.1, "lifetime_ps": 150, "percent_of_heat": 3.3}, {"branch": 2, "at": "q = (1/9, 0, −1/9)", "equivalent_wavevectors": 2, "frequency_cm-1": 10, "speed_km_per_s": 1.8, "lifetime_ps": 250, "percent_of_heat": 2.7}, {"branch": 1, "at": "q = (1/9, 0, 0)", "equivalent_wavevectors": 2, "frequency_cm-1": 9, "speed_km_per_s": 1.7, "lifetime_ps": 240, "percent_of_heat": 2.3}, {"branch": 2, "at": "q = (1/9, 1/9, 0)", "equivalent_wavevectors": 4, "frequency_cm-1": 15, "speed_km_per_s": 2.0, "lifetime_ps": 110, "percent_of_heat": 2.3}, {"branch": 3, "at": "q = (0, 1/9, 0)", "equivalent_wavevectors": 2, "frequency_cm-1": 17, "speed_km_per_s": 3.8, "lifetime_ps": 53, "percent_of_heat": 1.9}], "heat_capacity_weighted_anharmonic_linewidth_percent_of_frequency": 3.1, "cubic_forces_at_classical_thermal_displacements_percent_of_harmonic": 23, "four_phonon_percent_of_heat_carrying_phonons_scattering": 22, "tunnelling_percent_of_conductivity": 5}, "structure": {"cell": {"a": 8.51, "b": 8.543, "c": 7.121, "beta": 126.05}, "sites": [["Cu", "4b", 0, 0.2365, 0], ["Hg", "2a", 0.5011, 0, 0.4891], ["Si", "2a", 0.0069, 0, 0.4757], ["Te", "2a", 0.6368, 0, 0.2091], ["Te", "4b", 0.1328, 0.2275, 0.7585], ["Se", "2a", 0.0989, 0, 0.2275]], "relaxed_in": "r²SCAN+rVV10", "starting_structure": "a calculated one from the Open Quantum Materials Database"}, "ground_state": {"method": "r²SCAN+rVV10", "program": "dft", "energy_above_hull_meV_per_atom": 23, "magnetic_order": "none"}, "notes_on_the_results": {"notes": ["The direction of the lowest principal value lies 4° from the normal to a and b.", "The conductivity would be 32% higher without four-phonon scattering, and 1% lower in the relaxation-time approximation.", "Our own correction for the longest sound waves, which phono3py's mesh samples poorly, gives 15% of the conductivity.", "Tunnelling isn't calculated again for the mean values without four-phonon scattering, with one isotope of each element and in grains, but is held at 0.08 W/(m K).", "By the fitted force constants, the lowest optical mode at Γ is 31 cm⁻¹, moving the atoms mostly along a, with 52% of its kinetic energy on Hg, 29% on Te (23% on Te2) and 16% on Cu; and the lowest mode of the waves that double the cell, at q = (0, 0, 1/2), is 26 cm⁻¹, moving the atoms mostly along a, with 74% of its kinetic energy on Hg and 14% on Te. Under 40 cm⁻¹ the fit can be off by tens of cm⁻¹, and can hide a weak instability.", "A separate calculation of its harmonic spectrum, by frozen waves, found no imaginary mode at its own wavevectors."]}, "run_times": {"this_property": ["Drawing of randomly displaced supercells: 2 s on 4 vCPUs (AMD EPYC).", "r²SCAN+rVV10 single point, 182 runs: from 16 s (32 atoms, 16 k-points) to 1.7 min (40 atoms, 60 k-points) on 16 vCPUs (AMD EPYC), summing to 1.7 h.", "phono3py and FourPhonon, phonon Boltzmann transport with three-phonon scattering and randomly sampled four-phonon processes, after a fit of force constants to given forces (8 atoms, 1,458 three-phonon q-points): 4.1 min on 16 vCPUs (Intel Xeon).", "Together these used 29 vCPU-hours."]}}